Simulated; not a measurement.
{"formula": "COSCl2", "space_group": "P2_1/c", "property": "orbital make-up of the electronic states", "method": {"name": "r²SCAN+rVV10, with Löwdin's projections of the states", "program": "our DFT code", "known_error": "In our tests on 61 crystals, our DFT code and VASP agreed within 0.05 eV on a centre and 1 point on a share nine times in ten, but another choice of orbitals often changes a share by 10 to 60% of itself, and typically moves a centre by 0.1 eV, or by 0.3 for an early metal's d and 0.7 for a metal's p."}, "notes": ["Our DFT code projects the states on free atoms' orbitals, made orthogonal by Löwdin's method, and our own script averages over energy, so counts and shares are approximate.", "A shell's centre is the mean energy of the middle 80% of its filled states, over all its element's atoms, and its marks are the means around their 10% and 90% points. Its count includes its share of the bonds, so a formally empty shell has one too.", "What a shell has below the lowest energy that is counted, as in the 2s bands of N, O and F, is left out, so its count can be short.", "Energies are from the valence-band top, and states are counted down to −12 eV. A shell may have gaps between its marks, so its centre is a mean and needn't be a level. Weight in a distant band can pull a mark far out, and the centre too.", "The shares of the highest filled and the lowest empty state are means over any states that are degenerate with them. Those within 0.3 eV can differ, since a flatter band nearby can outweigh that state.", "The rest of the states lies in shells that aren't named, such as most elements' outer s, or in no orbital, as between the atoms.", "The remaining notes are on the crystal's structure and ground state.", "In a crystal of molecules, the gap in r²SCAN+rVV10 was typically 35 to 45% narrower than by G₀W₀ in our tests."], "structure": {"cell": {"a": 5.801, "b": 10.454, "c": 6.914, "beta": 97.01}, "sites": [["C", "4e", 0.0326, 0.1624, 0.2446], ["O", "4e", 0.0662, 0.2259, 0.7418], ["S", "4e", 0.2037, 0.57, 0.3505], ["Cl", "4e", 0.2379, 0.0489, 0.358], ["Cl", "4e", 0.4179, 0.7036, 0.4831]], "relaxed_in": "r²SCAN+rVV10", "starting_structure": "a measured one from the Crystallography Open Database"}, "values": {"filled_shells": {"C 2p": {"electrons_per_atom": 1.8, "centre_eV": -5.78, "lower_mark_eV": -6.6, "upper_mark_eV": -4.0}, "O 2p": {"electrons_per_atom": 4.5, "centre_eV": -4.05, "lower_mark_eV": -6.6, "upper_mark_eV": -1.1}, "S 3p": {"electrons_per_atom": 3.5, "centre_eV": -3.03, "lower_mark_eV": -6.8, "upper_mark_eV": -0.1}, "Cl 3p": {"electrons_per_atom": 5.0, "centre_eV": -2.77, "lower_mark_eV": -6.4, "upper_mark_eV": -1.1}}, "shares_within_0.3_eV_of_the_valence_band_top_percent": {"S 3p": 54, "Cl 3p": 34, "O 2p": 8, "C 2p": 2, "the rest": 1}, "shares_within_0.3_eV_of_the_conduction_band_bottom_percent": {"S 3p": 46, "Cl 3p": 36, "C 2p": 3, "O 2p": 2, "the rest": 14}, "shares_of_the_highest_filled_state_percent": {"S 3p": 55, "Cl 3p": 35, "O 2p": 7, "C 2p": 2, "the rest": 1}, "shares_of_the_lowest_empty_state_percent": {"S 3p": 45, "Cl 3p": 32, "C 2p": 6, "O 2p": 3, "the rest": 13}}, "ground_state": {"method": "r²SCAN+rVV10", "program": "our DFT code", "energy_above_hull_meV_per_atom": 98, "magnetic_order": "none"}, "notes_on_the_results": {"notes": ["The remaining notes are on the crystal's structure and ground state.", "Its volume ends 6% smaller than in the measured structure from which it began. The calculation leaves out thermal and zero-point expansion."]}, "run_times": {"this_property": ["Our DFT code, r²SCAN+rVV10 single point with density of states (20 atoms, 60 k-points, 480-point k-mesh for the density of states): 40 s on 16 vCPUs (AMD EPYC)."]}}